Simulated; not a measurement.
{"formula": "Ba2Pt4AuAs3", "space_group": "P-4m2", "property": "optical response and colour of a metal", "method": {"name": "r²SCAN", "program": "dft", "known_error": "In our tests on 21 metals, its reflectance near 633 nm missed the measured one by 4 percentage points in the median, but by 19 to 28 in copper, TiN and AuAl₂, and in an earlier test by 38 in VN."}, "notes": ["The spectrum is that of independent particles, without local fields or spin–orbit coupling. The free electrons' damping isn't calculated, but taken as 0.1 eV. The transitions between bands are smeared by 0.1 eV, and their lifetimes, which would smooth peaks and dips, are left out.", "A reflectance is a flat surface's at normal incidence, and the colour is that of its mirror reflection in daylight. They and ε are means over polarisations. The film is free-standing and has that mean ε, and the sunlight is AM1.5G. The sphere is far smaller than the wavelength, and a value for a range is a mean over photon energy. The dip is the lowest clear local minimum from 390 to 750 nm, and its place is only rough.", "The lowest plasmon is taken as the first energy at which ε₁ rises through zero with an ε₂ under 2, or under 5 if that zero is sharp. The strongest peak of energy loss can lie far higher. Over 8 eV ε₁ often grazes zero, so the plasmon can be many eV wide, and another zero could have counted. Its energy hasn't been tested against measurement."], "structure": {"cell": {"a": 4.618, "c": 10.028}, "sites": [["Ba", "2g", 0, 0.5, 0.2541], ["Pt", "1a", 0, 0, 0], ["Pt", "1b", 0.5, 0.5, 0], ["Pt", "2g", 0, 0.5, 0.6332], ["Au", "1c", 0.5, 0.5, 0.5], ["As", "1d", 0, 0, 0.5], ["As", "2g", 0, 0.5, 0.8815]], "relaxed_in": "r²SCAN", "starting_structure": "a calculated one from the Alexandria database"}, "values": {"unscreened_plasma_energy_of_free_electrons_eV": 3.91, "least_unscreened_plasma_energy_over_polarisations_eV": 2.68, "polarisation_of_plasmon_and_onset": "across c", "lowest_plasmon_eV": 12.47, "interband_onset_eV": null, "reflectance_percent": {"450 nm": 42, "550 nm": 51, "633 nm": 48, "650 nm": 46}, "permittivity_at_633_nm": {"ε1": 3.3, "ε2": 16}, "dip_in_reflectance": {"wavelength_nm": 700, "reflectance_percent": 44}, "interband_ε2": {"0.5 eV": 42, "0.75 eV": 30, "1 eV": 17, "1.25 eV": 14, "1.5 eV": 16, "2 eV": 16, "3 eV": 9.1, "5 eV": 7.7}, "colour_CIELAB": {"L*": 76, "a*": -4, "b*": 9, "C*": 10}, "sunlight_absorbed_by_an_opaque_piece_percent": 49, "daylight_through_a_10_nm_film_percent": 30, "width_of_hyperbolic_range_eV": 0.0, "absorption_of_a_small_sphere_in_water_um2_per_um3": {"400 to 700 nm": 20, "700 to 1350 nm": 8.3}, "mean_interband_ε2_from_800_to_2500_nm": 22}, "ground_state": {"method": "r²SCAN", "program": "dft", "energy_above_hull_meV_per_atom": 111, "magnetic_order": "none"}, "notes_on_the_results": {"notes": ["The free electrons' plasma energy is 3.91 eV (4.4 across c and 2.7 along c). The plasmon is given for light polarised across c, where the crystal conducts best. That polarisation's ε₁ first rises through zero at 1.30 eV, but with an ε₂ of 14 that is too damped to count as a plasmon. The lowest zero that is sharp, or has little loss, is the plasmon at 12.47 eV.", "For light polarised across c, the ε₂ of the transitions between bands is already over 1 at 0.3 eV, the lowest energy that is looked at, so no onset is given. A clear window, in which it stays under 1 just above the plasmon, is looked for only where the plasmon lies under 5 eV.", "At 633 nm, by axis, ε is 6.6 + 15i across c and −3.2 + 18i along c. Depending on the polarisation, it reflects 44% across c and 56% along c, a contrast of 12 points.", "The absorption of a small sphere of it in water has no strong, clear peak between 0.5 and 5 eV, but rises to 44 μm² per μm³ by 5 eV. The sphere's plasmon needs ε₁ near −3.5 and a small ε₂.", "From 1.69 eV to 2.32 eV, ε₁ is negative for one polarisation and positive for another, and that is the widest of several such stretches. But to count as hyperbolic it has to be larger in size than ε₂ in both, and no such range is 0.05 eV wide. Within that stretch it comes nearest at 2.10 eV, where ε is 6.3 + 18i across c and −4.7 + 14i along c."]}, "run_times": {"this_property": ["r²SCAN single point with independent-particle optics (10 atoms, 294 k-points, 147-point k-mesh for the optics, 172 bands, k·p interpolation between the k-points): 3.7 min on 4 vCPUs (Intel Xeon)."]}}